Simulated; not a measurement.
{"formula": "KZn4P3", "space_group": "R-3m", "property": "point defect", "of": {"defect": "Ni on Zn's site", "site": ["Zn", "6c", 0, 0, 0.1964]}, "method": {"name": "HSE06 supercell at one k-point, with the atoms held where r²SCAN left them after a search in PBEsol, and corrected for its size", "program": "VASP 6.6.1, with our DFT code for the band gap and the permittivities, and pydefect 0.10.1 for the correction", "known_error": "Twelve levels of V to Ni in five semiconductors, none an oxide or halide, lay 0.2 eV too near the valence band on average and up to 0.75."}, "notes": ["VASP then ran HSE06 on five of the defect's structures and on the perfect cell, with the atoms held. Those are the states that were stable in r²SCAN or might become so, with any other spin that lay lowest in PBEsol but that neither of the two could hold, and the hybrid hasn't tested any other charge. The valence-band top is the perfect cell's highest level, moved by r²SCAN's step from its k-point to the true top, and the gap of 1.2 eV is HSE06's by our DFT code.", "An electron that might trap itself beside it wasn't sought. Only the nearest neighbours are listed, so longer bonds may be left out."], "caution": "Some of these results are doubtful; see the notes after them.", "structure": {"cell": {"a": 4.015, "c": 34.23}, "sites": [["K", "3a", 0, 0, 0], ["Zn", "6c", 0, 0, 0.1964], ["Zn", "6c", 0, 0, 0.4134], ["P", "3b", 0, 0, 0.5], ["P", "6c", 0, 0, 0.265]], "relaxed_in": "r²SCAN", "starting_structure": "a measured one from the Crystallography Open Database"}, "values": {"host_band_gap_eV": 1.2, "stable_charges": [0, -1, -2], "transition_levels": [{"charges": "0/-1", "above_valence_band_eV": null, "below_conduction_band_eV": null}, {"charges": "-1/-2", "above_valence_band_eV": 1.11, "below_conduction_band_eV": 0.08}]}, "ground_state": {"method": "r²SCAN", "program": "our DFT code", "energy_above_hull_meV_per_atom": 0, "magnetic_order": "none"}, "notes_on_the_results": {"notes": ["Charges from +2 to −2 were calculated, in a supercell of 56 atoms whose images lie 10.6 Å apart. There, at one mean-value k-point, away from Γ, VASP relaxed 25 defect structures with PBEsol, and then, with r²SCAN, the best at each charge that the defect held. A relaxation stops, often at its first step in the second functional, once it is predicted to gain under 4 meV more in the first or 8 meV in the second, and that gain is counted. One that runs out of steps may have up to 50 meV left. The size correction (after Kumagai and Oba) uses a static permittivity of 18 to 29 by axis. Of two sites it is on the one that is lowest at a charge of 0, by 0.56 eV in PBEsol. Its other charges were started only there, and on another site its levels may differ.", "A carrier that is widely spread in r²SCAN isn't shown to be localised in the hybrid. In so small a cell its exchange with itself and the size correction then make its level too deep, so that isn't settled. In our tests such acceptors came out 0.15 to 0.35 eV deeper than measured.", "As the Fermi level rises through the gap, the defect's charge goes from 0 to −1, then −2. (0/−1) isn't settled, and came out 0.23 eV above the valence-band top and 0.96 eV below the conduction-band bottom. (−1/−2) lies 1.11 eV above the valence-band top and 0.08 eV below the conduction-band bottom. No positive state was found to be stable in the gap (though the crossing (+1/0) lies only 0.20 eV inside the valence band).", "Counting from the valence-band top, the study from r²SCAN's energies, in the same gap, has (0/−1) at 0.07 eV; (−1/−2) at 0.83 eV.", "At a charge of 0, with two unpaired electrons and 70% of the atoms' spin on one Ni, it has 4 P at 2.35 to 2.44 Å and 3 Zn at 2.71 to 2.76 Å, where Zn had 4 P at 2.35 to 2.53 Å, and lies 0.3 Å off the site. At a charge of −1, with one unpaired electron and 87% of the atoms' spin on one Ni, it has 4 P at 2.35 to 2.47 Å and 3 Zn at 2.62 to 2.69 Å, where Zn had 4 P at 2.35 to 2.53 Å, and lies 0.4 Å off the site. At a charge of −2, it has 4 P at 2.32 to 2.64 Å and 3 Zn at 2.51 to 2.66 Å, where Zn had 4 P at 2.35 to 2.53 Å, and lies 0.4 Å off the site.", "Where Ni has a partly filled d or f shell, its levels are less sure, since its structures and spins come from semilocal functionals, and a hybrid too can misplace such a shell. That near the conduction-band bottom, and at so high a charge, (−1/−2) may not lie in the gap at all, given the error of the correction for the cell's size.", "The remaining notes are on the crystal's structure and ground state.", "Learned potentials relaxed some other structures of this formula and put them higher, and DFT didn't calculate them, so one may still be lower.", "At its size, the gap in r²SCAN is typically 20 to 40% too narrow, by our tests, and can be under half the real one."]}, "run_times": {"this_property": ["Our DFT code, r²SCAN single point (8 atoms, 100 k-points): 7 s on 4 vCPUs (Intel Xeon).", "Our DFT code, HSE06 single point with band energies (8 atoms, 98 k-points, bands at 1 k-point): 18 s on 16 vCPUs (AMD EPYC).", "Our DFT code, r²SCAN single point with band energies (8 atoms, 98 k-points, bands at 4 k-points): 7 s on 4 vCPUs (Intel Xeon).", "Our DFT code, r²SCAN DFPT Γ-point phonons, permittivity and Born charges with their ground state (8 atoms, 169 k-points, 512-point k-mesh for the density and further k-points of its own for the field's response): 2.1 min on 16 vCPUs (Intel Xeon).", "pydefect, finite-size charge corrections, 30 runs: 2 to 3 s each on 4 vCPUs, summing to 71 s.", "Its runs, timed or not, include those on the perfect crystal, and the semilocal search for the defect's structures."]}}